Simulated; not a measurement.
{"formula": "AgTiF6", "space_group": "C2/m", "property": "electric field gradients and quadrupole couplings", "method": {"name": "r²SCAN+rVV10", "program": "dft", "known_error": "In our tests on 74 crystals, none a known magnet or with a U, 83 quadrupole couplings lay typically 10% from the measured ones, but small ones can be far off, and in four salts with nearly degenerate d orbitals Fe's Mössbauer splittings were mostly 1.6 to 3 times too large."}, "notes": ["The gradients are for atoms at rest. Vzz is the tensor's principal value of largest size. A coupling is the size of eQVzz/h, for the isotope's tabulated quadrupole moment Q (Stone, IAEA, INDC(NDS)-0833, 2021). A site's number counts its element's sites in the structure's order.", "The gradients are those of the magnetic state, whose order, uneven filling of the orbitals or slight distortion can give a site a gradient or an asymmetry that the structure's symmetry forbids. Where it makes a site's atoms differ, the largest is given. An NQR line leaves out the hyperfine field of that order, which would split it.", "The remaining notes are on the crystal's structure and ground state.", "Without a U, the gap in r²SCAN+rVV10 of a compound with moments on an open d shell can be several times too narrow.", "r²SCAN+rVV10 can choose the wrong magnetic order, or give one to a crystal that really has none."], "caution": "The crystal's structure or ground state is in some doubt; see the notes after the results.", "values": {"sites": {"Ag": {"Vzz_1e21_V_per_m2": -22.0, "asymmetry": 0.07}, "Ti": {"Vzz_1e21_V_per_m2": -5.85, "asymmetry": 0.08, "Vzz_axis": "towards a neighbouring F", "isotope": "49Ti", "quadrupole_coupling_size_MHz": 34.9, "highest_NQR_line_MHz": 7.48}, "F1": {"Vzz_1e21_V_per_m2": 3.97, "asymmetry": 0.63}, "F2": {"Vzz_1e21_V_per_m2": 12.0, "asymmetry": 0.1}}}, "structure": {"cell": {"a": 8.528, "b": 5.664, "c": 5.111, "beta": 117.34}, "sites": [["Ag", "2a", 0, 0, 0], ["Ti", "2d", 0, 0.5, 0.5], ["F", "4i", 0.2787, 0, 0.474], ["F", "8j", 0.0759, 0.2642, 0.795]], "relaxed_in": "r²SCAN+rVV10", "starting_structure": "a calculated one from the Alexandria database"}, "ground_state": {"method": "r²SCAN+rVV10", "program": "dft", "energy_above_hull_meV_per_atom": 13, "magnetic_order": "antiferromagnetic"}, "notes_on_the_results": {"notes": ["The remaining notes are on the crystal's structure and ground state.", "Another structure of this formula, a measured one (COD 1509334) in space group P-1, lies 13 meV per atom below the crystal."]}, "run_times": {"this_property": ["r²SCAN+rVV10 single point with electric field gradients (16 atoms, 196 k-points, spin-polarised): 20 s on 16 vCPUs (AMD EPYC)."]}}